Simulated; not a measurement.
{"formula": "LiLaSn2", "space_group": "Cmcm", "property": "electron–phonon coupling and superconductivity", "method": {"name": "Harmonic phonons and their coupling to the electrons by linear response in PBEsol, with spin–orbit coupling, and then the isotropic Eliashberg equations, with an assumed μ* of 0.13, the conventional value (arXiv:cond-mat/9604124), which we take at the phonons' root mean square energy", "program": "dft", "known_error": "In our tests on 11 heavy superconductors it gave 0.4 to 3.4 times the measured transition temperatures, and typically 0.8 times."}, "notes": ["The mesh of phonons stands for a supercell 12 Å wide. The electrons' smearing of 0.4 eV, with which the phonons were calculated, can hide a weak charge-density wave. For the sums over the Fermi surface, the phonons and their coupling were interpolated onto a much denser mesh.", "The anisotropic transition temperature is from equations that let the gap vary over the Fermi surface, and follow the density of states away from the Fermi level.", "A transition temperature of zero means that none was found down to 0.1 K.", "It's in PBEsol since we don't run r²SCAN's linear response with spin–orbit coupling."], "caution": "Some of these results are doubtful; see the notes after them.", "structure": {"cell": {"a": 4.615, "b": 19.304, "c": 4.542}, "sites": [["Li", "4c", 0, 0.1758, 0.25], ["La", "4c", 0, 0.3935, 0.25], ["Sn", "4c", 0, 0.0435, 0.25], ["Sn", "4c", 0, 0.7495, 0.25]], "relaxed_in": "r²SCAN", "starting_structure": "a calculated one from the Materials Project"}, "values": {"electron_phonon_coupling_lambda": 0.38, "lambda_by_the_element_that_moves": {"Li": 0.01, "La": 0.11, "Sn": 0.25}, "three_lowest_branches_share_of_lambda_percent": 35, "most_strongly_coupled_share_of_the_zone_that_gives_half_of_lambda_percent": 19, "superconducting_temperature_K": 0.0, "superconducting_temperature_at_other_mu_star_K": {"0.10": 0.25, "0.16": 0}, "superconducting_temperature_anisotropic_K": 0.13, "sommerfeld_coefficient_with_phonon_enhancement_mJ_per_K2_per_mol_of_formula_units": 3.8, "states_of_both_spins_at_fermi_level_per_eV_per_atom": 0.29, "plasma_energy_eV": 2.9, "root_mean_square_fermi_speed_1e6_m_per_s": 0.52, "coupling_weighted_logarithmic_mean_phonon_energy_meV": 8.5, "coupling_weighted_root_mean_square_phonon_energy_meV": 13, "lambda_times_mean_square_phonon_energy_meV2": 60, "phonon_energy_below_which_half_of_lambda_lies_meV": 8.5, "highest_phonon_energy_meV": 61}, "ground_state": {"method": "r²SCAN", "program": "dft", "energy_above_hull_meV_per_atom": 0, "magnetic_order": "none"}, "notes_on_the_results": {"notes": ["A separate calculation in r²SCAN, without spin–orbit coupling, found an imaginary harmonic phonon, of 3.4i meV. So the crystal may distort, or its softest phonons may depend much on the method or the meshes, and these values may be well off.", "The values aren't for the structure given, but for the one to which it relaxes again in PBEsol without spin–orbit coupling, where its volume is 3.9% smaller.", "With an eighth of the points on the mesh for the Fermi surface, λ comes out 2% lower. The density of states on the mesh for the Fermi surface is 3% above the converged one, so λ is probably about as much too high. The figure that is given for the states at the Fermi level is the converged one, and not the mesh's. The phonons' own mesh wasn't refined. The phonons were calculated directly at none of the wavevectors that would double the primitive cell, so an instability there could be missed."]}, "run_times": {"this_property": ["PBEsol single point, 2 runs (8 atoms): 5 s (48 k-points) and 14 s (512 k-points) on 4 vCPUs (AMD EPYC).", "PBEsol relaxation (8 atoms, 196 k-points, 6 steps): 20 s on 4 vCPUs (AMD EPYC).", "PBEsol+SOC DFPT electron–phonon coupling with its ground state, Boltzmann resistivity and Eliashberg equations (8 atoms, 243 k-points, 9-point q-mesh, 4,608-point fine k- and q-mesh): 62 min on 60 vCPUs (Intel Xeon).", "Together these used 62 vCPU-hours."]}}